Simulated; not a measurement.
{"formula": "TiMoTe3F", "space_group": "P3m1", "property": "lattice thermal conductivity", "of": {"temperature_K": 600}, "method": {"name": "the phonons' Boltzmann equation with three-phonon, four-phonon and isotope scattering but none by spins, and wave-like tunnelling between branches, on forces from r²SCAN+rVV10", "program": "The DFT code, phono3py 4.13 and FourPhonon 1.3, with our own scripts for the force constants", "known_error": "In our tests near 300 K, some in PBEsol, crystals that were too anharmonic for this method or had imaginary modes came out at 0.3 to 4 times the measured value."}, "notes": ["The crystal is taken as perfectly ordered, and any mixing of its elements on one kind of site, as in a solid solution, would usually lower the conductivity, and greatly if their masses differ widely.", "The forces are those of the ferromagnetic state that was calculated, at 0 K. Heat that the spins carry is left out, and so is their scattering of phonons. That scattering would lower the lattice's part, above all where the spins are disordered. In our test at 300 K, MnF₂, MnO and MnTe, and NiO and Fe₂O₃ with a U, came out at 0.7 to 1.4 times their measured conductivities, but Cr₂O₃ at 3.4 times.", "An element's sites are numbered in the order in which the structure lists them.", "Wavevectors q are in the reciprocal axes of the conventional cell.", "The values leave out spin–orbit coupling.", "The remaining notes are on the crystal's structure and ground state.", "Without a U, the gap in r²SCAN+rVV10 of a compound with moments on an open d shell can be several times too narrow.", "With spin–orbit coupling a gap in r²SCAN+rVV10 is usually too narrow, so it needn't be nearer the real one than the gap without.", "r²SCAN+rVV10 can choose the wrong magnetic order, or give one to a crystal that really has none."], "caution": "Some of these results are doubtful; see the notes after them.", "values": {"conductivity_W_per_m_K": null}, "structure": {"cell": {"a": 3.475, "c": 12.886}, "sites": [["Ti", "1a", 0, 0, 0], ["Mo", "1b", "1/3", "2/3", 0.4371], ["Te", "1a", 0, 0, 0.2966], ["Te", "1a", 0, 0, 0.5787], ["Te", "1b", "1/3", "2/3", 0.8548], ["F", "1b", "1/3", "2/3", 0.0824]], "relaxed_in": "r²SCAN+rVV10", "starting_structure": "a calculated one, made by putting other elements into a structure from the Materials Project or the Crystallography Open Database and relaxing it with the learned potential PET-OMat"}, "ground_state": {"method": "r²SCAN+rVV10", "program": "dft", "energy_above_hull_meV_per_atom": 229, "magnetic_order": "ferromagnetic", "kind_of_order_is_decided_in_this_method": false}, "notes_on_the_results": {"notes": ["Those differ slightly, which adds to the error of any difference between the runs, and can by itself fail a check.", "The conductivity isn't settled, since at 600 K the calculated widths of its phonons are on average 51.5% of their frequencies, counting none as over 100%, and we trust this perturbation theory only up to 8%. Without four-phonon scattering, whose calculated rates are unsure once they are so high, the mean width would be 32.1%. The fitted force constants give no imaginary phonon.", "Much of the heat would pass by tunnelling between modes, which this method overestimates in a crystal of weakly bound layers, chains or molecules. The solution itself came to 0.43 W/(m K), as a mean over directions. That and the figures below may be far off, and count as no values. In our tests, crystals that were too anharmonic mostly came out at 0.4 to 0.9 times their measured conductivities, but CuI at 4 times. The force constants were fitted to the forces in 182 randomly displaced supercells, without the long-range forces of Born charges, which couldn't be calculated.", "By direction, the solution came to 0.51 W/(m K) in the plane of a and b, and 0.27 along c. The lowest isn't settled, since much of it is tunnelling between modes, which this method overestimates across weakly bound layers or chains.", "The heat capacity is 1.82 MJ/(m³ K). In displacements as large as classical thermal motion's, the cubic forces are 21% of the harmonic ones. The strongest bonds set that figure, which says little of a loosely held atom. Over all the modes, most of which carry little heat, the phonons' widths are on average 51.5% of their frequencies, and would be 32.1% without four-phonon scattering. Four-phonon collisions make 42% of the scattering of those that carry the heat.", "Half of the heat is carried by phonons below 60 cm⁻¹, and nine tenths below 251, in a spectrum that reaches 374 and whose widest gap runs from 294 to 318. Half is carried by free paths of over 2.2 nm, in modes that hold 1.9% of the heat capacity. Half is carried by phonons that are faster than 1.9 km/s, and half by those that live longer than 1.4 ps. These medians follow whichever modes still carry the heat, so more scattering can raise them.", "By frequency, in steps of 50 cm⁻¹ from zero, the shares of the heat are 41, 33, 9, 5, 3 and 10%. By branch, counted from the lowest at each wavevector, the first 6 carry 13, 10, 13, 14, 22 and 4%, and the other 12 together 25%.", "These are the 8 modes with the largest shares of the heat on this mesh of 2,205 wavevectors, each with its number of equivalent wavevectors, its frequency, speed and lifetime, and their joint share: branch 3 at q = (0, 0, 1/5), ×2, 13 cm⁻¹, 2.4 km/s, 37 ps, 4.2%; branch 3 at q = (1/21, 0, 1/5), ×6, 25 cm⁻¹, 3.9 km/s, 3.4 ps, 2.5%; branch 1 at q = (0, 1/21, 1/5), ×6, 13 cm⁻¹, 1.8 km/s, 14 ps, 2.1%; branch 5 at q = (2/21, 1/21, 2/5), ×12, 60 cm⁻¹, 3.4 km/s, 2.5 ps, 1.9%; branch 1 at q = (1/21, 0, 0), ×6, 8 cm⁻¹, 1.7 km/s, 12 ps, 1.8%; branch 1 at q = (0, 1/21, 2/5), ×6, 21 cm⁻¹, 2.0 km/s, 11 ps, 1.6%; branch 5 at q = (2/21, 1/21, 1/5), ×12, 59 cm⁻¹, 3.5 km/s, 1.6 ps, 1.4%; branch 3 at q = (1/21, 0, 0), ×6, 23 cm⁻¹, 4.3 km/s, 1.4 ps, 1.4%. The modes nearest Γ also stand for the longer waves that the mesh misses, so their shares, and those of the lowest frequencies, depend on the mesh. The four-phonon rates are sampled at random, so the lifetime and share of a mode that is scattered mostly that way can be far off.", "It would be 78% higher without four-phonon scattering, 4% higher with one isotope of each element, and the same by relaxation times, which treat every collision as resisting the flow. Tunnelling between modes gives 36% of it, or 0.15 W/(m K), which is left out of the shares of the heat above. Our own correction for the longest sound waves, which phono3py's mesh samples poorly, gives 5% of the conductivity. In grains of 100 nm, whose walls scatter every phonon, it is 0.41 W/(m K), or 95% as much. That includes 0.15 W/(m K) of tunnelling, which was calculated again with the walls' scattering added to the modes' widths. Of the heat in those grains, tunnelling aside, half is carried below 62 cm⁻¹ and nine tenths below 254, and the lowest three branches carry 33%. Tunnelling isn't calculated again for the mean values without four-phonon scattering and with one isotope of each element, but is held at 0.15 W/(m K).", "By the fitted force constants, the lowest optical mode at Γ is 27 cm⁻¹, moving the atoms mostly perpendicular to c, with 72% of its kinetic energy on Te (46% on Te3 and 13% on Te2) and 15% on Ti; and the lowest mode of the waves that double the cell, at A, is 16 cm⁻¹, moving the atoms mostly perpendicular to c, with 72% of its kinetic energy on Te (36% on Te1 and 35% on Te2) and 27% on Mo. Under 40 cm⁻¹ the fit can be off by tens of cm⁻¹, and can hide a weak instability. A mode can be low because its atoms are heavy, so these shares needn't show which atom is held most loosely.", "At 600 K its phonons are strongly damped. Heat then also shifts their frequencies, which is left out, and can change the value by a third or more.", "A separate calculation of its harmonic spectrum, by frozen waves, found no imaginary mode at its own wavevectors.", "The remaining notes are on the crystal's structure and ground state.", "The crystal's relaxation moved far from the starting structure.", "The magnetic order is undecided, since the lowest states are too close to rank with confidence."]}, "run_times": {"this_property": ["Drawing of randomly displaced supercells: 1 s on 4 vCPUs (Intel Xeon).", "r²SCAN+rVV10 single point, 190 runs (spin-polarised): from 9 s (18 atoms, 32 k-points) to 82 s (30 atoms, 72 k-points) on 16 vCPUs (AMD EPYC), summing to 87 min.", "PBEsol+U single point, 2 runs (6 atoms, 98 k-points, spin-polarised): 22 to 34 s each on 4 vCPUs (AMD EPYC).", "PBEsol+U search for the lowest filling of the orbitals, 3 runs (6 atoms, spin-polarised, light settings): from 6 s (25 k-points) to 2.1 min (36 k-points) on 4 vCPUs (AMD EPYC), summing to 3.0 min.", "PBEsol+U single point, 6 runs (6 atoms, spin-polarised): from 7 s (36 k-points, light settings) to 16 s (98 k-points) on 4 vCPUs (AMD EPYC), summing to 71 s.", "PBEsol+U relaxation (6 atoms, 324 k-points, spin-polarised, 10 steps): 1.9 min on 4 vCPUs (AMD EPYC).", "PBEsol+U relaxation, 4 runs (6 atoms, spin-polarised): from 29 s (288 k-points, 6 steps) to 1.7 min (363 k-points, 19 steps) on 16 vCPUs (AMD EPYC), summing to 3.6 min.", "PBEsol+U single point with band energies (6 atoms, 720 k-points, bands at 446 k-points, spin-polarised): 39 s on 16 vCPUs (AMD EPYC).", "phono3py and FourPhonon, phonon Boltzmann transport with three-phonon scattering and randomly sampled four-phonon processes, after a fit of force constants to given forces (6 atoms, 2,205 three-phonon q-points): 3.4 min on 16 vCPUs (AMD EPYC).", "Together these used 26 vCPU-hours."]}}